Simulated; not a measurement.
{"formula": "C8H21Cl2NOPdS2", "space_group": "P-1", "property": "spin–orbit splittings at the band edges", "method": {"name": "r²SCAN with spin–orbit coupling", "program": "dft", "known_error": "In our tests on 11 semiconductors with no atom heavier than tellurium, r²SCAN's split-off energies were typically 5% under the measured ones (in Carrier and Wei, arXiv:cond-mat/0403409), while its gaps are usually too narrow, and its spin splittings have had only one test against measurement (Sakano et al., arXiv:1205.3005)."}, "notes": ["The bands, and so the gap, were made self-consistent with spin–orbit coupling, with no atom moved.", "The crystal has an inversion, which with time reversal keeps every level twofold, so no band's spins are split.", "Coordinates of k are in the reciprocal axes of the conventional cell.", "The remaining notes are on the crystal's structure and ground state.", "In a crystal of molecules, the gap in r²SCAN+rVV10 was typically 35 to 45% narrower than by G₀W₀ in our tests."], "values": {"r²SCAN_gap_without_the_coupling_eV": 2.88, "r²SCAN_gap_with_the_coupling_eV": 2.88, "valence_top_at": "zone-boundary point k = (0.5, 0, 0.5)", "conduction_bottom_at": "near k = (0.29, 0.17, −0.08)", "valence_spin_splitting_meV": 0, "valence_spin_splitting_coefficient_α_eV_Å": 0, "conduction_spin_splitting_meV": 0, "conduction_spin_splitting_coefficient_α_eV_Å": 0}, "structure": {"cell": {"a": 5.098, "b": 11.299, "c": 12.571, "alpha": 86.48, "beta": 89, "gamma": 77.21}, "sites": [["N", "2i", 0.207, 0.2691, 0.3577], ["H", "2i", -0.0053, 0.268, 0.855], ["H", "2i", 0.0284, 0.138, 0.4412], ["H", "2i", 0.0381, 0.8404, 0.698], ["H", "2i", 0.0518, 0.4271, 0.6345], ["H", "2i", 0.0858, 0.8135, 0.3848], ["H", "2i", 0.0879, 0.5285, 0.8574], ["H", "2i", 0.0849, 0.1277, 0.1297], ["H", "2i", 0.1189, 0.6313, 0.5554], ["H", "2i", 0.1537, 0.5282, 0.0642], ["H", "2i", 0.1581, 0.62, 0.6953], ["H", "2i", 0.1195, 0.9175, 0.0561], ["H", "2i", 0.1202, 0.9126, 0.1967], ["H", "2i", 0.2196, 0.1781, 0.62], ["H", "2i", 0.2483, 0.4861, 0.4255], ["H", "2i", 0.2484, 0.3229, 0.7815], ["H", "2i", 0.2595, 0.3109, 0.9222], ["H", "2i", 0.3044, 0.9628, 0.3438], ["H", "2i", 0.336, 0.2663, 0.4215], ["H", "2i", 0.3613, 0.0858, 0.0439], ["H", "2i", 0.4244, 0.8648, 0.1251], ["H", "2i", 0.5136, 0.0458, 0.4025], ["Pd", "2i", 0.4274, 0.2889, 0.2227], ["C", "2i", 0.014, 0.6224, 0.6313], ["C", "2i", 0.0377, 0.5384, 0.1382], ["C", "2i", 0.1033, 0.4893, 0.3618], ["C", "2i", 0.1164, 0.1528, 0.3626], ["C", "2i", 0.1247, 0.3328, 0.8536], ["C", "2i", 0.2331, 0.9313, 0.1255], ["C", "2i", 0.2726, 0.0608, 0.1194], ["C", "2i", 0.3561, 0.0513, 0.3433], ["O", "2i", 0.085, 0.129, 0.6294], ["S", "2i", 0.2979, 0.4962, 0.2394], ["S", "2i", 0.4821, 0.9194, 0.7832], ["Cl", "2i", 0.327, 0.6909, 0.9307], ["Cl", "2i", 0.4865, 0.7102, 0.4303]], "relaxed_in": "r²SCAN+rVV10", "starting_structure": "a measured one from the Crystallography Open Database"}, "ground_state": {"method": "r²SCAN+rVV10", "program": "dft", "energy_above_hull_meV_per_atom": 93, "magnetic_order": "none"}, "notes_on_the_results": {"notes": ["Without the coupling, neither edge is a threefold level that lies clear of the other bands, so no split-off energy is given."]}, "run_times": {"this_property": ["r²SCAN single point, 2 runs (72 atoms): 10 s (16 k-points) and 35 s (64 k-points) on 16 vCPUs (Intel Xeon).", "r²SCAN single point with band energies, 3 runs (72 atoms, 16 k-points): from 12 s (bands at 15 k-points) to 61 s (bands at 60 k-points) on 16 vCPUs (Intel Xeon), summing to 1.9 min.", "r²SCAN+SOC single point with band energies (72 atoms, 16 k-points, with a search for the band edges over many further k-points): 25 s on 16 vCPUs (AMD EPYC).", "Together these used 49 vCPU-minutes."]}}